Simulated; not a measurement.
{"material": "amorphous Al₀.₈Zr₀.₂O₁.₆ on Si", "family": "amorphous insulators on silicon, germanium and other cubic channels", "design": {"channel": "Si", "host": "Al", "guest": "Zr", "share": 0.2, "nitrogen": 0}, "what": "one cell of amorphous Al₀.₈Zr₀.₂O₁.₆", "formula": "Al36Zr9O72", "method": "Quenched from the melt with the learned potential PET-MAD, which also gave the vibrations, and relaxed with its cell in r²SCAN (our DFT code). The gap with vibrations is from one snapshot, so its difference from the gap at rest is noisy. A gap is at Γ. It passes over one filled level for every 20 anions, and up to as many empty ones that are spread over fewer than ten atoms. The number of empty levels that are passed over is 3 in r²SCAN, 1 in HSE06, and in dielectric-dependent PBE0 1 at rest and 0 in the snapshot. So those four gaps may not all end on the same level. With no empty level passed over in each, and the same filled ones, the gaps would be 4.33, 5.54, 7.07 and 7.02 eV. Our DFT code is version 0.2.0, and VASP is version 6.6.1, in our patched build r10. PET-MAD gives forces in two ways, as the gradient of its energy and by a quicker direct prediction, which needn't agree with it. This cell was quenched with the gradient, and the glasses in the method's own check against measurements with the direct forces. The optical permittivity is from r²SCAN in VASP.", "check_against_measurements": {"summary": "This method failed its check, against internal photoemission from one group on 12 channels and photoemission from seven groups on silicon. Between channels, a change in the insulator's conduction edge over the channel's valence edge was 0.68 eV off (root mean square), where 0.5 was allowed and predicting no change gives 0.70. A change of insulator was 0.69 eV off for electrons, against 0.64, and 0.87 for holes, against 0.92. Without silica, both were about twice as far off as predicting no change. Against internal photoemission, the conduction edges of insulators other than silica lay 0.5 eV too low on silicon, on average, and 0.5 eV too high on germanium. Barriers for holes were 0.7 eV too high on average, and Al₂O₃'s and HfO₂'s on silicon 0.9 to 2.3 eV too high. Nine of the alloy channels weren't compared, SiGe among them. The channel's gap, which the barrier for electrons subtracts, is unchecked, as are the density, the permittivity and the bonds.", "properties": {}}, "caveats": ["By our own rule, a cell is partly crystallised if its cations' strongest Bragg peak is over half a perfect crystal's. Glassy ones have 0.15 to 0.4 of it, and some lie between.", "The hybrid's gaps of these glasses can miss those of real films by about 2 eV either way. Silica's is 9.9 eV against a measured 8.9 (Afanas'ev and Stesmans, 2000)."], "quench_ps": 13.8, "partly_crystallised": false, "density_g_cm3": 3.534, "optical_permittivity_zz": 3.073, "gap_ev": {"r2scan": 4.759, "hse06": 5.706, "dielectric_dependent_pbe0": 7.222, "dielectric_dependent_pbe0_with_vibrations": 7.019}, "cations": {"Al": {"anions_around": 4.528, "median_bond_angstrom": 1.8}, "Zr": {"anions_around": 6.444, "median_bond_angstrom": 2.116}}, "largest_force_left_ev_angstrom": 0.041, "structure_from_learned_potential": {"lattice_angstrom": [[11.136, 0.0, 0.0], [0.0, 11.136, 0.0], [0.0, 0.0, 11.136]], "sites_fractional": [["O", 0.8723, 0.7961, 0.8805], ["O", 0.7961, 0.3241, 0.8049], ["O", 0.5324, 0.1267, 0.6386], ["O", 0.0507, 0.4886, 0.4302], ["Al", 0.2597, 0.2947, 0.3174], ["O", 0.9646, 0.4021, 0.6412], ["O", 0.4524, 0.9936, 0.1322], ["Al", 0.6384, 0.0335, 0.9057], ["Al", 0.77, 0.4706, 0.8707], ["Al", 0.991, 0.301, 0.2465], ["O", 0.7901, 0.7784, 0.1377], ["Al", 0.247, 0.3384, 0.8041], ["Al", 0.0179, 0.845, 0.8762], ["O", 0.2716, 0.0168, 0.7773], ["Al", 0.5408, 0.7735, 0.4249], ["O", 0.9529, 0.2637, 0.3978], ["Al", 0.0545, 0.4788, 0.0295], ["Al", 0.5083, 0.1971, 0.3091], ["Al", 0.3982, 0.746, 0.6017], ["Al", 0.9344, 0.7695, 0.4747], ["O", 0.2943, 0.2141, 0.8943], ["O", 0.4574, 0.4129, 0.0204], ["O", 0.1386, 0.2651, 0.2323], ["O", 0.7366, 0.0355, 0.7757], ["Al", 0.4753, 0.5026, 0.719], ["Al", 0.1959, 0.6659, 0.7464], ["O", 0.6703, 0.3078, 0.5532], ["O", 0.5376, 0.7599, 0.1507], ["O", 0.1835, 0.4078, 0.9591], ["O", 0.49, 0.317, 0.4035], ["O", 0.5079, 0.8612, 0.5639], ["Al", 0.3795, 0.3361, 0.5217], ["O", 0.2824, 0.4216, 0.4169], ["Zr", 0.223, 0.8184, 0.352], ["Zr", 0.412, 0.1395, 0.7732], ["O", 0.1092, 0.2761, 0.7486], ["Al", 0.7533, 0.7845, 0.9808], ["Al", 0.4127, 0.8446, 0.1023], ["O", 0.4899, 0.6625, 0.7081], ["O", 0.7145, 0.7835, 0.7092], ["O", 0.8011, 0.592, 0.7767], ["O", 0.6469, 0.6727, 0.9429], ["O", 0.4721, 0.458, 0.5707], ["O", 0.3523, 0.8159, 0.9614], ["O", 0.9104, 0.8663, 0.6235], ["Al", 0.3066, 0.0631, 0.4296], ["Zr", 0.1217, 0.9188, 0.6307], ["O", 0.6621, 0.912, 0.0044], ["O", 0.469, 0.0737, 0.4099], ["O", 0.185, 0.639, 0.3336], ["O", 0.052, 0.9783, 0.7985], ["O", 0.6029, 0.2278, 0.1839], ["Zr", 0.5944, 0.303, 0.0147], ["Al", 0.9189, 0.4986, 0.5194], ["Zr", 0.5486, 0.5787, 0.0915], ["O", 0.2716, 0.9401, 0.5176], ["Zr", 0.1329, 0.1113, 0.895], ["O", 0.2073, 0.0502, 0.058], ["O", 0.2745, 0.8043, 0.1722], ["O", 0.1162, 0.8236, 0.9928], ["O", 0.3365, 0.2777, 0.669], ["Al", 0.2267, 0.7091, 0.0373], ["Al", 0.3207, 0.0719, 0.1669], ["O", 0.0559, 0.7433, 0.7505], ["Al", 0.9625, 0.3436, 0.8028], ["O", 0.8995, 0.6465, 0.5686], ["O", 0.984, 0.0148, 0.0194], ["O", 0.944, 0.4606, 0.9144], ["O", 0.7333, 0.14, 0.0123], ["O", 0.8648, 0.1923, 0.5954], ["O", 0.8563, 0.8752, 0.3835], ["O", 0.75, 0.9974, 0.2127], ["O", 0.7311, 0.1566, 0.3624], ["O", 0.3804, 0.737, 0.4359], ["Al", 0.8931, 0.1426, 0.0174], ["Al", 0.904, 0.8077, 0.245], ["Al", 0.3177, 0.499, 0.9603], ["Al", 0.0983, 0.938, 0.1009], ["O", 0.2234, 0.6248, 0.8933], ["O", 0.3539, 0.457, 0.8082], ["Al", 0.7667, 0.9245, 0.6641], ["Al", 0.7431, 0.1518, 0.1961], ["O", 0.7967, 0.4358, 0.4328], ["Al", 0.0506, 0.5764, 0.2631], ["O", 0.3678, 0.2104, 0.2308], ["Al", 0.645, 0.6543, 0.7773], ["O", 0.2547, 0.0026, 0.2951], ["O", 0.6101, 0.4865, 0.7965], ["O", 0.3663, 0.607, 0.0674], ["Al", 0.1968, 0.5464, 0.4622], ["Zr", 0.6094, 0.4707, 0.4288], ["O", 0.9901, 0.4455, 0.1806], ["Al", 0.3614, 0.8909, 0.8294], ["O", 0.2344, 0.5987, 0.6076], ["O", 0.5824, 0.5086, 0.2484], ["Zr", 0.7074, 0.2105, 0.6939], ["O", 0.6132, 0.642, 0.4613], ["O", 0.8873, 0.2129, 0.1624], ["O", 0.0784, 0.0769, 0.5722], ["O", 0.7037, 0.9956, 0.5344], ["Al", 0.6514, 0.8772, 0.1705], ["O", 0.9411, 0.6762, 0.3239], ["O", 0.089, 0.8088, 0.4836], ["O", 0.7003, 0.442, 0.0164], ["Al", 0.7991, 0.2683, 0.4602], ["O", 0.5699, 0.1956, 0.8643], ["Al", 0.8774, 0.7185, 0.7166], ["Al", 0.5454, 0.0106, 0.5356], ["O", 0.1086, 0.6108, 0.1056], ["O", 0.292, 0.7979, 0.7135], ["O", 0.2592, 0.2104, 0.458], ["Zr", 0.0439, 0.2447, 0.5579], ["O", 0.4938, 0.9785, 0.8374], ["O", 0.0472, 0.8738, 0.2312], ["O", 0.6154, 0.8799, 0.3363], ["O", 0.9822, 0.219, 0.9145], ["Al", 0.7417, 0.9833, 0.3768]]}, "structure_after_r2scan": {"lattice_angstrom": [[10.961, -0.118, -0.105], [-0.118, 11.582, 0.027], [-0.105, 0.027, 10.899]], "sites_fractional": [["O", 0.8696, 0.8003, 0.882], ["O", 0.7903, 0.3262, 0.8063], ["O", 0.5293, 0.1168, 0.6347], ["O", 0.0475, 0.5015, 0.4314], ["Al", 0.2736, 0.2877, 0.313], ["O", 0.9674, 0.4007, 0.6441], ["O", 0.4738, 0.9664, 0.142], ["Al", 0.6434, 0.0335, 0.9074], ["Al", 0.7743, 0.4715, 0.8686], ["Al", 0.9946, 0.3037, 0.2465], ["O", 0.7903, 0.7957, 0.1401], ["Al", 0.2476, 0.3359, 0.8104], ["Al", 0.019, 0.8423, 0.8753], ["O", 0.2688, 0.0189, 0.7712], ["Al", 0.5421, 0.7643, 0.4341], ["O", 0.9479, 0.2753, 0.3989], ["Al", 0.0545, 0.4773, 0.0319], ["Al", 0.5284, 0.2039, 0.3124], ["Al", 0.3911, 0.7413, 0.6061], ["Al", 0.9374, 0.7622, 0.4754], ["O", 0.2966, 0.2139, 0.8976], ["O", 0.4537, 0.425, 0.0184], ["O", 0.1432, 0.2685, 0.2294], ["O", 0.7343, 0.0321, 0.771], ["Al", 0.4699, 0.5045, 0.7174], ["Al", 0.1935, 0.6743, 0.744], ["O", 0.6599, 0.3087, 0.5598], ["O", 0.5425, 0.7526, 0.1487], ["O", 0.1831, 0.4088, 0.9614], ["O", 0.4742, 0.3226, 0.3913], ["O", 0.5085, 0.8575, 0.5697], ["Al", 0.3748, 0.3342, 0.5222], ["O", 0.2672, 0.4128, 0.4243], ["Zr", 0.223, 0.8166, 0.354], ["Zr", 0.4097, 0.1412, 0.7696], ["O", 0.1092, 0.271, 0.7481], ["Al", 0.7493, 0.7893, 0.9832], ["Al", 0.4141, 0.8271, 0.1], ["O", 0.4862, 0.6583, 0.7094], ["O", 0.7122, 0.7805, 0.7066], ["O", 0.8013, 0.596, 0.7813], ["O", 0.6451, 0.6766, 0.9439], ["O", 0.4658, 0.4575, 0.5681], ["O", 0.3518, 0.8118, 0.955], ["O", 0.9086, 0.8632, 0.6226], ["Al", 0.3121, 0.0639, 0.4176], ["Zr", 0.1213, 0.9266, 0.6283], ["O", 0.6602, 0.9114, 0.0007], ["O", 0.4777, 0.0719, 0.4027], ["O", 0.1892, 0.6399, 0.3341], ["O", 0.0515, 0.9749, 0.8039], ["O", 0.5905, 0.2267, 0.155], ["Zr", 0.5876, 0.3196, 0.9994], ["Al", 0.9207, 0.501, 0.5275], ["Zr", 0.5507, 0.5814, 0.0913], ["O", 0.2714, 0.9472, 0.511], ["Zr", 0.1349, 0.108, 0.8997], ["O", 0.2388, 0.0325, 0.044], ["O", 0.2729, 0.8008, 0.1696], ["O", 0.1133, 0.8226, 0.9983], ["O", 0.3393, 0.2796, 0.6723], ["Al", 0.2195, 0.7061, 0.0362], ["Al", 0.3479, 0.0573, 0.1629], ["O", 0.0525, 0.7448, 0.7518], ["Al", 0.9611, 0.3384, 0.8052], ["O", 0.9009, 0.6453, 0.5722], ["O", 0.0113, 0.0307, 0.0389], ["O", 0.9441, 0.4546, 0.9134], ["O", 0.7412, 0.1271, 0.0105], ["O", 0.8596, 0.1981, 0.5934], ["O", 0.865, 0.8676, 0.3814], ["O", 0.7292, 0.0126, 0.2303], ["O", 0.6996, 0.2064, 0.3473], ["O", 0.3803, 0.7373, 0.4376], ["Al", 0.9018, 0.1391, 0.0253], ["Al", 0.9124, 0.8035, 0.2418], ["Al", 0.3131, 0.5063, 0.9576], ["Al", 0.1236, 0.935, 0.1095], ["O", 0.2166, 0.6243, 0.8909], ["O", 0.3456, 0.4597, 0.8044], ["Al", 0.7652, 0.9202, 0.6654], ["Al", 0.7344, 0.1599, 0.1893], ["O", 0.7925, 0.4418, 0.4439], ["Al", 0.0486, 0.5752, 0.2674], ["O", 0.3755, 0.193, 0.2298], ["Al", 0.6436, 0.6534, 0.7786], ["O", 0.2598, 0.9943, 0.2826], ["O", 0.6073, 0.4888, 0.7983], ["O", 0.3638, 0.6111, 0.0672], ["Al", 0.2016, 0.546, 0.462], ["Zr", 0.6048, 0.473, 0.4316], ["O", 0.9919, 0.4443, 0.184], ["Al", 0.3591, 0.8996, 0.8308], ["O", 0.2448, 0.6132, 0.6053], ["O", 0.5822, 0.5106, 0.2509], ["Zr", 0.702, 0.208, 0.6953], ["O", 0.6123, 0.6369, 0.4707], ["O", 0.8865, 0.2143, 0.1654], ["O", 0.0714, 0.0769, 0.5693], ["O", 0.7057, 0.9928, 0.5286], ["Al", 0.6344, 0.8901, 0.1678], ["O", 0.9413, 0.676, 0.3215], ["O", 0.0929, 0.8056, 0.49], ["O", 0.7027, 0.4498, 0.0178], ["Al", 0.7906, 0.2826, 0.4596], ["O", 0.5725, 0.2024, 0.8558], ["Al", 0.8749, 0.7201, 0.7179], ["Al", 0.5427, 0.0025, 0.5331], ["O", 0.1027, 0.6095, 0.1045], ["O", 0.2893, 0.8053, 0.7138], ["O", 0.2665, 0.2035, 0.455], ["Zr", 0.0402, 0.2404, 0.5596], ["O", 0.4894, 0.9909, 0.8481], ["O", 0.0576, 0.8687, 0.2359], ["O", 0.6149, 0.8618, 0.3387], ["O", 0.9813, 0.2137, 0.9129], ["Al", 0.7402, 0.9528, 0.3786]]}, "run_times": ["r²SCAN and HSE06 on the channel's crystal in our DFT code (8 atoms): 26 s on 16 vCPUs (Intel Xeon).", "melt and quench of the insulator on the channel with PET-MAD, 10 runs (234 atoms): 627 to 1,438 s each on 16 vCPUs (AMD EPYC, Intel Xeon).", "r²SCAN relaxation of the stack in our DFT code, 10 runs (234 atoms): 113 to 273 s each on 16 vCPUs (AMD EPYC, Intel Xeon).", "melt, quench and vibrations of the glass with PET-MAD, on its energy's gradient, 6 runs (117 atoms): 4,792 to 5,523 s each on 4 vCPUs (AMD EPYC).", "r²SCAN relaxation of the glass in our DFT code, 6 runs (117 atoms): 91 to 323 s each on 16 vCPUs (AMD EPYC, Intel Xeon).", "levels of the glass in our DFT code, once with HSE06 and twice with dielectric-dependent PBE0, 6 runs (117 atoms): 148 to 467 s each on 16 vCPUs (AMD EPYC, Intel Xeon)."]}